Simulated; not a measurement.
{"film": "amorphous In–Zn oxide (In:Zn = 1:1)", "defect": "one Cl in place of an O", "series": "Cl atoms in place of O in amorphous In–Zn oxide (In:Zn = 1:1), from site to site", "method": "Plane-wave PAW DFT in our DFT code, at the one k-point (¼, ¼, ¼) and at the film's own fixed lattice. r²SCAN found the structures, with the middle of a smooth cutoff at 330 eV in the searches and then at 540 eV. HSE06, DD-PBE0 and HISS are single points at those structures, at 510 eV. DD-PBE0 has 1/ε∞ = 0.248 of exact exchange, by the film's calculated ε∞, and HISS is a double range-separated hybrid. An even number of electrons was relaxed without spin, and then tested for a lower magnetic state in r²SCAN, but not in the hybrids. \"HSE06, relaxed\" is no single point, but has each structure converged again in HSE06. At each charge DFT relaxed starting structures about the site. Where a first round of those gave a form of the wanted sort, with an even number of electrons, a learned potential proposed more. The lowest form of that sort was taken, which needn't be the lowest in the cell. Where hops were searched, it then settled, step by step, into any lower minimum that it reaches with its charge kept, either over less than 0.2 eV or, if that minimum is no hop away, by a way no higher than its lowest hop. The film wasn't annealed about it. At +1 it's the ion Cl⁻ at the chosen O's site, or within 2.5 Å of it. At −1, r²SCAN searched for a form that traps two further electrons on metals, of which one lies within 4.2 Å of that site or of the ion. Where there is none, or the level (+1/−1) lies over the conduction edge, it's a shallow donor as far as this search shows, and any such trap is at most metastable. Its starts had the ion at or beside its site, so that form and level are for an ion that has had no time to diffuse away. Parting into a neutral vacancy and a distant ion is often lower, and is estimated apart, where both were calculated. That adds the vacancy's formation energy to that of the added ion that is its cell's lowest in r²SCAN, with no interaction or barrier. Charge 0 wasn't searched, since all three traps of one electron that we tested gave it to the band in a larger cell. A formation energy has the Fermi level at the same method's conduction edge, counts Cl from ½Cl₂ and O from ½O₂ at rest, and has Kumagai and Oba's correction for a charge's images. A level (q/q′) is the Fermi level at which those charges' lowest forms tie. Unless they say otherwise, levels are counted from the same method's conduction edge in the perfect cell, with its atoms at rest, so a positive one is in the band. The valence edge is that cell's highest filled level, and a level under it means that the holes would rather be in the band. Two charges' forms may lie at different places, and what is calculated from both then includes the energy of that move. The edges are from a 2×2×2 mesh through Γ. Electrons that spread over more than a quarter of the atoms are the band's, and give no value. Atoms' charges and spins, lengths and harmonic wavenumbers are r²SCAN's, the last with all but the defect's own atoms held. A free energy adds the ideal gases, those atoms' modes and an O₂'s spin states, less the chosen O's three modes for each O of the film that those atoms include or replace, and no other change in the film's vibrations or edges. To see whether the glass itself had relaxed, each of r²SCAN's forms was undone and relaxed, which can miss a gain. A form one hop away wasn't, and may include one. It's the end of a hop that was recorded, and others may end lower. In, Ga and Zn count as bonded to O, F or N within 2.65, 2.35 and 2.5 Å, and to Cl within 0.35 more. Two anions are bonded within 2.1 Å, or 2.3 with Cl. A metal's count of O leaves out an added O₂. Its bond to O is broken or made if it passes that length by 0.15 Å on both sides. Coordinates are in Å from the middle of the defect's anions, or from the O that has most of a lone hole, as are a form's distances to the chosen site and to other forms. The film's change leaves out any atom that is added or taken out, with its bonds.", "film's_making": "The film is modelled by 7 cubic, periodic and stoichiometric cells of 162 atoms, with no surface and no hydrogen of their own. A learned potential cooled each from a melt, at 10 K/ps from 1,900 to 700 K, at no pressure. 5 more of this film's cells were dropped for beginning to crystallise. r²SCAN relaxed the cells to zero pressure, though a cube keeps a shear stress of about 1 GPa, and aged them: it put a vacancy (neutral, and +2) or a proton at each O, or a hydride beside each metal atom, relaxed, undid that and relaxed again, and kept any form that was over 0.04 eV lower with no O–O or metal–metal bond. A wider search can still find lower ones. A sputtered or ALD film isn't made so, and its structure may differ.", "known_errors": "At 30 sites of ten such defects in three compositions, r²SCAN's search was repeated with up to twice the starts and other random shakes. Of their 55 forms, 51 kept their energy within 0.05 eV. The other four differed by 0.3 to 0.5 eV (20 to 35% of r²SCAN's mean gap), two each way, so a search can miss a lower form. The two that fell were among the five traps beside F or Cl, so the level (+1/−1) may well be too high, there by 0.15 eV. In cells four times as large, relaxed again in r²SCAN at the lower cutoff and with no new search, 55 formation energies moved by 0.13 eV, and 39 levels by 0.12 (root mean squares; both about 9% of that gap). Those of charged added O, of two holes and of two trapped electrons moved by up to 0.5. At the same structures, 16 r²SCAN levels differed in VASP by 0.04 eV, and 47 formation energies by 0.08 (root mean squares; 3 and 6% of that gap). At 15 sites this defect's formation energy at +1 was higher there, by 0.13 eV (9%) on average, for a reason that we haven't traced. From each method's conduction edge, 27 two-electron levels of added O, and of N, F or Cl in an O's place, lay on average 0.60 eV higher in r²SCAN than in the RPA with G₀W₀'s edge, and 0.42 higher in HSE06 (20 and 14% of G₀W₀'s gap). DD-PBE0's and HISS's differed from the RPA's by 2 and 4% of it (root mean squares).", "lab_check": "No energy or level of this defect in an amorphous film was compared with a measurement, so those and their trends with composition are unchecked. In crystals, the enthalpies of making ZnCl₂, GaCl₃ and InCl₃ from their metals' oxides and Cl₂, with O₂ given off, were compared with measured ones, at 298 K and with r²SCAN's harmonic modes. HSE06's were 0.06 eV off for each Cl (a root mean square; 25% of these small enthalpies), within our bar of 0.2 eV, r²SCAN's 28%, DD-PBE0's 24% and HISS's 9%. HSE06's changes between metals were off by 12% of the measured changes, within our bar of 50%. None has dispersion, which would lower these open crystals, so errors may cancel there. HSE06's gap of amorphous InGaZnO₄ is 21% under measured ones, and DD-PBE0's and HISS's are 8 to 9% over.", "cell": {"atoms": "In36 Zn36 O90", "side_Å": 12.76, "film's_density_g/cm³": 6.32}, "site": "cell 4, site 126 (In3), an O that was chosen at random, apart from its cell's others, though its defect then led to a lower form of the cell", "that_O_in_the_perfect_film": {"its_metals_(and_how_many_O_each_has)": "In at 2.05 Å (5 O), In at 2.10 Å (6 O), In at 2.10 Å (6 O)", "Bader_charge_e": -1.29, "electron's_potential_energy_over_the_mean_at_O_eV": 0.84, "atoms_within_3.5_Å_of_it_xyz": "O 0.00 0.00 0.00; In -1.28 -0.92 -1.31; In 2.08 0.14 0.26; In -0.62 0.94 1.77; O 1.29 0.14 2.36; O -2.51 1.01 0.83; O -0.57 0.41 -2.91; O 2.11 2.03 -0.61; O 0.13 -2.44 -1.85; O -1.47 -0.99 2.56; O 2.36 -1.90 0.93; O 2.58 -0.71 -1.71; In 0.98 -1.94 2.54; Zn 1.35 0.17 -3.09; O -2.14 -2.61 -0.22"}, "cell's_gap_eV": {"r²SCAN": 0.96, "HSE06": 2.01, "DD-PBE0": 2.68, "HISS": 2.92, "HSE06, relaxed": 2.07}, "calculated_static_permittivity_in_the_correction": 14.6, "charges": [{"charge": "+1", "starting_structures": "24", "it_is": "a chloride ion", "its_anions": [{"atom": "Cl", "its_metals_(and_how_many_O_each_has)": "In at 2.52 Å (5 O), In at 2.58 Å (5 O), In at 2.63 Å (5 O)", "Bader_charge_e": -0.66}], "from_the_chosen_site_Å": 0.62, "film's_change": {"furthest_move": "In by 0.73 Å", "move_over_0.5_Å": "1 In", "bonds_made": "1 In–O"}, "atoms_within_3.5_Å_xyz": "Cl 0.00 0.00 0.00; In -0.45 0.68 2.38; In -1.29 -1.65 -1.51; In 2.50 -0.22 0.79; O -0.39 -0.06 -2.72; O -2.34 0.73 1.50; O 2.44 1.62 -0.14; O 1.46 -0.19 2.72; Zn 1.57 -0.28 -2.71; O 2.79 -1.09 -1.23; O 0.38 -2.89 -1.50; O -1.16 -1.38 2.96; In -1.21 1.88 -2.68", "its_own_atoms'_wavenumbers_cm⁻¹": [300, 226, 107], "formation_energy_eV": {"r²SCAN": 0.6, "HSE06": 0.79, "DD-PBE0": 1.08, "HISS": 1.12, "HSE06, relaxed": 0.82}, "of_which_the_images'_correction_in_r²SCAN_eV": 0.11, "to_add_for_a_free_energy_eV": {"against": "1 bar of Cl₂ and 0.2 bar of O₂"}}, {"charge": "−1", "starting_structures": "41, of which 31 shared their charge with a band, or had no bond to hold it", "it_is": "a chloride ion, with two electrons trapped near it", "its_anions": [{"atom": "Cl", "its_metals_(and_how_many_O_each_has)": "In at 2.59 Å (2 O), In at 2.67 Å (5 O), In at 2.79 Å (5 O), In at 2.85 Å (5 O), In at 2.89 Å (5 O)", "Bader_charge_e": -0.67}], "trapped_electrons": {"of_the_highest_filled_level": "In with 2 O has 23% (and gains 0.89 e), In with 5 O has 7% (and gains 0.21 e)", "closest_of_those_metals": "In–In at 2.80 Å, against 4.58 in the perfect film"}, "from_the_chosen_site_Å": 0.91, "film's_change": {"furthest_move": "In by 2.33 Å", "move_over_0.5_Å": "2 In and 2 O", "bonds_broken": "6 In–O and 1 Zn–O", "bonds_made": "5 In–O"}, "atoms_within_3.5_Å_xyz": "Cl 0.00 0.00 0.00; In 0.30 2.39 -0.96; In -1.59 -0.42 -2.10; In -0.79 1.89 1.89; O 0.07 -1.74 -2.18; In 2.06 -1.68 -1.02; O 0.91 0.97 2.54; In 1.17 -1.08 2.41; O -2.36 -1.80 -0.65; O 2.74 -0.95 1.00; O -1.85 -0.03 2.45; O -0.56 1.41 -2.72; O -2.46 1.95 0.63; O 2.44 0.01 -2.16; O 0.98 -3.23 -0.12; In -2.33 -1.98 1.63", "its_own_atoms'_wavenumbers_cm⁻¹": [261, 212, 171], "trapped_electrons'_Kohn–Sham_level_from_the_conduction_edge_eV": {"r²SCAN": 0.15, "HSE06": -0.32, "DD-PBE0": -0.95, "HISS": -0.74, "HSE06, relaxed": -0.45}, "formation_energy_eV": {"r²SCAN": 4.53, "HSE06": 4.38, "DD-PBE0": 4.09, "HISS": 4.23, "HSE06, relaxed": 4.32}, "of_which_the_images'_correction_in_r²SCAN_eV": 0.08, "to_add_for_a_free_energy_eV": {"against": "1 bar of Cl₂ and 0.2 bar of O₂", "100 °C": -0.03}}], "between_the_charges'_forms_in_r²SCAN_Å": {"+1 and −1": 1.5}, "levels_from_the_conduction_edge_eV": {"(+1/−1)": {"r²SCAN": 1.97, "HSE06": 1.79, "DD-PBE0": 1.51, "HISS": 1.56, "HSE06, relaxed": 1.75}}, "stablest_of_these_charges_at_the_conduction_edge,_before_any_hop": {"r²SCAN": "+1", "HSE06": "+1", "DD-PBE0": "+1", "HISS": "+1", "HSE06, relaxed": "+1"}, "those_methods_agree_on_it": true, "notes": ["Adding this defect and undoing it lowered the cell by 0.18 eV in r²SCAN, so the search began again from the lower cell, in which the chosen O may have moved, and all values are counted from that.", "At charge −1, in r²SCAN, the highest filled level lies over the conduction edge or within 0.3 eV of it, so in a larger cell the band may take its electrons.", "In r²SCAN, HSE06, DD-PBE0, HISS and relaxed HSE06 it's a shallow donor here, unless the ion can leave its site behind, and this form at −1 is at most metastable."], "note_on_the_runs": "A run of rough relaxations has up to four, with the time of all and the steps of the longest.", "run_times": ["rough r²SCAN relaxations of a search, in our DFT code, 63 runs (162 atoms): 50 to 1,345 s each on 4 vCPUs (AMD EPYC, AMD EPYC 9755, Intel Xeon).", "relaxations with a learned potential, and not DFT, 2 runs (162 atoms): 4 to 6 s each on one shared H100.", "r²SCAN relaxation and single point, in our DFT code, 6 runs (162 atoms): 223 to 321 s each on 8 vCPUs (AMD EPYC, AMD EPYC 9755).", "single points in HSE06, DD-PBE0, HISS, with the search for lower states, in our DFT code, 4 runs (162 atoms): 36 to 67 s each on one H100.", "HSE06 relaxation and single point, in our DFT code, 4 runs (162 atoms): 20 to 29 s each on one H100.", "r²SCAN force constants by finite differences, in our DFT code, 5 runs (162 atoms): 223 to 358 s each on 8 vCPUs (AMD EPYC, AMD EPYC 9755).", "the molecule Cl₂ in each method, with its modes, in our DFT code (2 atoms): 231 s on 8 vCPUs (Intel Xeon).", "the molecule O₂ in each method, in our DFT code (2 atoms): 44 s on one H200.", "rough r²SCAN relaxations of a search, in our DFT code (162 atoms): 11 s on one H200.", "single points in r²SCAN, HSE06, DD-PBE0, HISS, with the search for lower states, in our DFT code (162 atoms): 169 s on one H100.", "single points in HSE06, with the search for lower states, in our DFT code (162 atoms): 36 s on one H100.", "r²SCAN relaxation and single point, in our DFT code (162 atoms): 17 s on one H200."]}